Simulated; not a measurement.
{"formula": "TiMn3Rh4", "space_group": "P4/mmm", "property": "Bader charges", "method": {"name": "r²SCAN, with Bader's analysis of the density", "program": "our DFT code", "known_error": "In our tests on over 100 crystals, our DFT code's and VASP's mean charges of an element differed by 0.01 e in the median, and by about 0.3 e at most, in perchlorates, where our DFT code's match a calculation with all the electrons."}, "notes": ["Sites are numbered by element in the order of the structure's list, and are given only where an element's atoms differ by 0.05 e or more.", "A Bader charge is not an oxidation state: in a salt it's usually smaller, and in an alloy it also counts how the atoms share the space.", "Our own script averages the atoms' charges, and gives any maximum of the density on a bond between two like atoms of a non-metal or metalloid to those atoms.", "Electrons between the atoms, as in an electride, count as an atom's unless the density has a maximum there.", "The remaining notes are on the crystal's structure and ground state.", "r²SCAN can give a metal moments that are too large, or that the real one lacks, and can choose the wrong order.", "r²SCAN's large moments on Mn made several metals' volumes over 5% too large in our tests."], "structure": {"cell": {"a": 3.075, "c": 12.02}, "sites": [["Ti", "1a", 0, 0, 0], ["Mn", "1b", 0, 0, 0.5], ["Mn", "2g", 0, 0, 0.2548], ["Rh", "2h", 0.5, 0.5, 0.1207], ["Rh", "2h", 0.5, 0.5, 0.3756]], "relaxed_in": "r²SCAN", "starting_structure": "a calculated one from the Alexandria database"}, "values": {"mean_charges_e": {"Ti": 1.53, "Mn": 0.79, "Rh": -0.98}, "charges_of_unlike_sites_e": {"Rh1": -1.1, "Rh2": -0.85}, "mean_basin_volumes_Å3": {"Ti": 8.9, "Mn": 10.7, "Rh": 18.2}}, "ground_state": {"method": "r²SCAN", "program": "our DFT code", "energy_above_hull_meV_per_atom": 27, "magnetic_order": "antiferromagnetic"}, "run_times": {"this_property": ["Our DFT code, r²SCAN single point with Bader charges (16 atoms, 392 k-points, spin-polarised): 21 s on 16 vCPUs (AMD EPYC)."]}}